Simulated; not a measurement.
{"formula": "CuAl3Se5", "space_group": "P1", "property": "dielectric response", "method": {"name": "r²SCAN perturbation theory, at 0 K", "program": "dft", "known_error": "In our tests against measurements, in r²SCAN, electronic permittivities over 5, in transition metals' compounds, were typically 16% too high (12 crystals), and static ones under 20 in those compounds were 13% off (10, mostly measured at room temperature)."}, "notes": ["Our six compounds of Cu had electronic permittivities 15 to 38% too high.", "The indices and the reflectance, at normal incidence, hold well below the gap and above the vibrations, and the polarisability is by Clausius and Mossotti's relation. A single permittivity is a mean over directions, and the single index and the reflectance follow from the mean electronic permittivity. The principal indices are listed lowest first, and the birefringence is their spread.", "Tensors have x along a and y in the plane of a and b, and a Born tensor is that of the atom at its site's listed position, with a row for each direction of the field. An element's sites are numbered in the structure's order.", "The listed frequencies are harmonic, at Γ and transverse, with each degenerate set given once. Stability away from Γ wasn't calculated.", "The static permittivity is for a cell that keeps its shape, so it leaves out any part from a piezoelectric strain.", "The remaining notes are on the crystal's structure and ground state.", "r²SCAN puts Cu's and Ag's filled d levels too high, so such a compound's gap is typically 0.6 to 1.1 eV too narrow, and can close."], "caution": "Some of these results are doubtful; see the notes after them.", "values": {"static_permittivity": 8.39, "electronic_permittivity": 6.11, "ionic_permittivity": 2.29, "refractive_index": 2.47, "principal_refractive_indices": [2.458, 2.471, 2.486], "birefringence": 0.028, "reflectance_below_the_gap": 0.18, "electronic_polarisability_Å3_per_formula_unit": 31.7, "static_permittivity_tensor": [[8.39, 0.01, -0.06], [0.01, 8.72, -0.03], [-0.06, -0.03, 8.08]], "electronic_permittivity_tensor": [[6.1, 0.01, -0.03], [0.01, 6.12, 0.06], [-0.03, 0.06, 6.11]], "born_charges_e": [{"site": "Cu", "mean": 0.76, "tensor": [[0.78, 0.01, -0.01], [0.03, 0.74, 0.07], [-0.01, 0.09, 0.76]]}, {"site": "Al1", "mean": 2.54, "tensor": [[2.56, 0.26, -0.28], [-0.2, 2.72, -0.29], [0.23, -0.18, 2.34]]}, {"site": "Al2", "mean": 2.53, "tensor": [[2.51, -0.27, 0.37], [0.28, 2.68, -0.09], [-0.36, -0.12, 2.41]]}, {"site": "Al3", "mean": 2.53, "tensor": [[2.5, -0.29, -0.35], [0.17, 2.37, 0.17], [0.29, 0.1, 2.73]]}, {"site": "Se1", "mean": -1.8, "tensor": [[-1.85, -0.15, 0.47], [-0.15, -2.03, -0.18], [0.42, -0.27, -1.54]]}, {"site": "Se2", "mean": -1.58, "tensor": [[-1.67, 0.61, -0.02], [0.52, -1.45, 0.3], [-0.27, 0.16, -1.62]]}, {"site": "Se3", "mean": -1.61, "tensor": [[-1.66, -0.48, 0.47], [-0.58, -1.76, 0.04], [0.36, 0.19, -1.4]]}, {"site": "Se4", "mean": -1.8, "tensor": [[-1.85, 0.37, -0.58], [0.26, -2.11, -0.29], [-0.6, -0.3, -1.43]]}, {"site": "Se5", "mean": -1.58, "tensor": [[-1.32, -0.06, -0.07], [-0.33, -1.15, 0.28], [-0.07, 0.34, -2.26]]}], "infrared_active_frequencies_cm-1": [77, 80, 82, 103, 109, 124, 126, 130, 134, 161, 176, 179, 186, 200, 203, 290, 294, 330, 337, 340, 368, 376, 386, 406], "permittivity_that_each_adds": [0.04, 0.0, 0.07, 0.01, 0.03, 0.02, 0.02, 0.01, 0.04, 0.05, 0.01, 0.04, 0.06, 0.01, 0.03, 0.38, 0.24, 0.15, 0.21, 0.32, 0.21, 0.13, 0.11, 0.1], "other_optical_frequencies_cm-1": [], "highest_polar_longitudinal_frequency_cm-1": 424}, "structure": {"cell": {"a": 5.534, "b": 6.728, "c": 6.799, "alpha": 79.7, "beta": 65.99, "gamma": 65.78}, "sites": [["Cu", "1a", 0, 0, 0], ["Al", "1a", 0.2342, 0.2025, 0.4084], ["Al", "1a", 0.6225, 0.5901, 0.1995], ["Al", "1a", 0.7956, 0.8021, 0.6193], ["Se", "1a", 0.1613, 0.9018, 0.3084], ["Se", "1a", 0.3631, 0.1087, 0.713], ["Se", "1a", 0.5522, 0.3072, 0.0952], ["Se", "1a", 0.7592, 0.4923, 0.5127], ["Se", "1a", 0.97, 0.6861, 0.9027]], "relaxed_in": "r²SCAN", "starting_structure": "a guess, made by putting other elements into another crystal's structure, and relaxing or resizing it with learned potentials"}, "ground_state": {"method": "r²SCAN", "program": "dft", "energy_above_hull_meV_per_atom": 2, "magnetic_order": "none"}, "notes_on_the_results": {"notes": ["The k-mesh may be coarse for the vibrations. It wasn't refined further, since a small error in their forces would change the static permittivity by under 4%.", "Of the 2.29 that the ions add to the mean permittivity, 0.38 comes from the vibration at 290 cm⁻¹ (kinetic energy 72% Al and 28% Se), 0.32 from that at 340 cm⁻¹ (79% Al and 21% Se) and 0.24 from that at 294 cm⁻¹ (71% Al and 29% Se). The polar vibrations' mean frequency, weighted by what each adds and taken over inverse squares, is 232 cm⁻¹. That leaves out those under 82 cm⁻¹, which together add only 0.05.", "The lowest optical vibration's kinetic energy is 55% Se and 39% Cu, and the highest one's 86% Al and 14% Se."]}, "run_times": {"this_property": ["r²SCAN DFPT Γ-point phonons, permittivity and Born charges with their ground state (9 atoms, 80 k-points, further k-points of its own for the field's response): 90 s on 16 vCPUs (Intel Xeon)."]}}